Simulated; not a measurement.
{"material": "amorphous Si₇₉Ti₂₁ oxide", "nominal_atomic_percent": {"O": 66.67, "Si": 26.33, "Ti": 7.0}, "how_its_cells_were_made": "The learned potential PET-MAD-S 1.6 cooled 6 melts of about 100 atoms (starting temperature 4000 to 4500 K) at 87 to 98 K/ps, with its pressure corrected to DFT's, to 45% of their starting temperature, and then to 300 K in a few ps. VASP, in r²SCAN+rVV10 without spin, then relaxed each glass's atoms and volume at 0 K. Springs kept the hot anions from pairing. So fast a quench leaves more disorder than a real glass has, and the composition may really crystallise or unmix.", "cell": "Number 4 of 6. One cell's values scatter about the glass's.", "atoms_in_the_cell": {"O": 68, "Si": 27, "Ti": 7}, "structure": {"method": "A learned potential's quench, last relaxed in r²SCAN+rVV10 by our DFT code.", "cubic_cell_side_angstrom": 11.709, "positions_angstrom": {"O": [[5.36, 4.62, 4.93], [6.05, 7.8, 10.79], [6.68, 1.05, 1.68], [9.07, 11.44, 11.54], [3.2, 4.07, 0.62], [9.46, 4.36, 11.01], [3.61, 8.49, 6.81], [2.85, 4.19, 5.24], [11.01, 2.4, 0.19], [3.74, 2.27, 10.33], [2.29, 4.3, 9.36], [5.68, 0.87, 11.05], [10.91, 1.18, 4.52], [5.68, 3.22, 0.68], [3.31, 8.28, 0.75], [7.66, 0.42, 9.36], [10.98, 8.66, 9.24], [1.4, 9.22, 10.78], [6.93, 2.73, 6.84], [3.8, 8.76, 9.89], [3.42, 10.79, 11.48], [0.99, 1.8, 9.13], [5.33, 0.51, 5.9], [1.18, 3.47, 7.16], [11.29, 0.02, 1.2], [4.16, 3.56, 3.01], [1.51, 9.41, 8.15], [10.4, 6.98, 1.61], [7.49, 1.79, 4.06], [5.96, 10.27, 9.96], [5.26, 8.55, 2.94], [2.07, 8.84, 3.22], [1.7, 9.84, 5.61], [11.14, 0.7, 7.36], [6.8, 11.03, 3.62], [1.59, 1.21, 0.08], [3.6, 6.13, 3.43], [5.83, 9.3, 5.7], [7.92, 7.96, 1.79], [1.64, 1.9, 5.01], [4.81, 5.42, 10.39], [3.43, 2.07, 6.91], [7.71, 5.12, 6.14], [6.95, 6.43, 3.97], [9.91, 9.61, 1.6], [1.24, 11.41, 3.58], [9.55, 6.4, 9.31], [7.36, 5.6, 10.63], [8.3, 4.22, 8.57], [1.31, 6.69, 1.66], [9.49, 3.09, 6.48], [7.96, 2.1, 11.3], [0.7, 2.0, 2.49], [9.01, 0.22, 2.46], [0.09, 11.11, 9.59], [5.82, 6.17, 1.08], [3.29, 11.12, 7.25], [9.28, 8.14, 11.24], [8.49, 0.43, 6.23], [11.53, 3.97, 9.66], [11.69, 4.75, 0.62], [11.59, 6.91, 11.01], [5.6, 6.76, 6.26], [10.05, 1.37, 9.65], [5.83, 8.39, 8.21], [3.87, 1.55, 1.42], [3.73, 10.66, 4.09], [5.15, 0.68, 8.48]], "Si": [[0.59, 9.59, 9.44], [2.17, 10.2, 4.1], [3.94, 4.7, 4.15], [11.69, 6.35, 0.83], [0.32, 1.44, 1.02], [6.1, 0.12, 9.65], [2.54, 9.71, 6.97], [10.34, 7.52, 10.17], [6.44, 5.74, 5.34], [10.96, 3.85, 11.19], [11.42, 0.82, 8.95], [9.8, 11.17, 1.26], [2.29, 2.92, 6.08], [2.97, 9.26, 11.2], [5.21, 8.23, 6.75], [6.53, 1.88, 0.33], [8.74, 0.92, 10.47], [5.98, 6.22, 11.16], [1.08, 3.4, 8.8], [8.66, 5.14, 9.84], [5.41, 8.79, 9.71], [7.53, 0.6, 2.95], [4.22, 3.14, 1.49], [0.7, 1.19, 3.91], [9.38, 8.16, 1.14], [4.26, 0.69, 7.12], [8.14, 3.82, 7.02]], "Ti": [[2.78, 7.46, 2.31], [10.04, 1.37, 6.1], [5.4, 9.98, 4.09], [3.34, 0.91, 11.53], [6.98, 1.31, 5.75], [3.61, 4.05, 10.54], [6.43, 7.23, 2.44]]}}, "density": {"method": "The volume that VASP's r²SCAN+rVV10 gave after the learned potential's quench.", "known_error": "It was 4% from the measured density (root mean square) in 45 oxide glasses and dense films.", "caution": "Some of these results are doubtful; see the notes after them.", "g_per_cm3": 2.26, "notes_on_the_results": {"caution": ["In this cell, 9.5% of the volume lies over 2.2 Å from any atom, where another cell of this glass has 3%. Such holes can put the density, the conductivity and the dielectric constants far under a dense film's."]}}, "thermal_conductivity": {"method": "Calculated by the harmonic theory of Allen and Feldman, in r²SCAN+rVV10 without spin, by our plane-wave PAW DFT code. That relaxed the cell's atoms again at its volume, to 0.003 eV/Å, and found its force constants by perturbation theory, at 500 eV and Γ. They were interpolated to 4×4×4 wavevectors, with the long-ranged forces of the Born charges. A mode's diffusivity sums its couplings to the others by the heat flux, and we gave that sum's delta function a Gaussian's standard deviation of 1.4 meV, which is four spacings of the lower half of the modes. The modes have Bose–Einstein statistics, and the structure is frozen at every temperature. Anharmonicity, the long free paths of sound waves, any electrons' heat and a film's interfaces are left out.", "known_error": "It usually reads low, and it failed its check on films. For about 55 bulk oxide glasses at room temperature, it gave a median 0.8 of the measured value, and 0.65 to 1.1 for eight in ten. About a quarter of those were measured as diffusivities, which we multiplied by our own heat capacities. For 19 oxide and nitride films the median was 0.8 too, but that range was 0.5 to 1.6, and it predicted the changes between one laboratory's films no better than assuming none. In–Zn and In–Ga–Zn oxides read 0.45 to 0.75, and no oxide of Hf or Zr could be checked. Other temperatures are nearly unchecked, and the cold values can be much lower still, as Si₃N₄'s was at 100 K.", "cautions": ["Some of these results are doubtful; see the notes after them."], "at_300_k_w_per_m_k": 0.9, "along_x_y_and_z_at_300_k_w_per_m_k": [0.901, 0.859, 0.939], "by_temperature_w_per_m_k": {"100 K": 0.483, "150 K": 0.649, "200 K": 0.76, "250 K": 0.84, "300 K": 0.9, "400 K": 0.983, "500 K": 1.04, "600 K": 1.07}, "notes_on_the_results": {"cautions": ["In this cell, some interpolated modes away from Γ are imaginary, and are left out."]}}, "dielectric_response": {"method": "Perturbation theory in r²SCAN+rVV10 by our DFT code, on a shifted 2×2×2 mesh, with the ions' part from the harmonic modes at Γ. One soft mode can dominate that part in a cell.", "known_error": "These weren't themselves checked against measurements. In 356 oxide cells both constants were a median 2% above those of a method in VASP, whose static constant erred by about 25% against measured oxides. That one was 1.6 to 1.8 times too high for five of nine films with much La or Zr, and only 0.4 to 0.6 of the four highest measured constants, those of Nb₂O₅, SrTa₂O₆, LaLuO₃ and a bismuth borate.", "electronic_dielectric_constant": 2.37, "static_dielectric_constant": 4.58, "mean_born_charges_e": {"O": -1.75, "Si": 3.43, "Ti": 3.74}}, "run_times": ["r²SCAN+rVV10 relaxation, perturbation theory with a field and Allen–Feldman sums in our DFT code (102 atoms): 845 s on 16 vCPUs (AMD EPYC)."]}